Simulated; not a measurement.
{"material": "amorphous Si₄₀Al₃₆La₂₄ oxide", "nominal_atomic_percent": {"Al": 13.33, "La": 8.89, "O": 62.96, "Si": 14.81}, "how_its_cells_were_made": "The learned potential PET-MAD-S 1.6 cooled 6 melts of about 99 atoms (starting temperature 3600 to 4300 K) at 79 to 95 K/ps, with its pressure corrected to DFT's, to 45% of their starting temperature, and then to 300 K in a few ps. VASP, in r²SCAN+rVV10 without spin, then relaxed each glass's atoms and volume at 0 K. Springs kept the hot anions from pairing. So fast a quench leaves more disorder than a real glass has, and the composition may really crystallise or unmix.", "cell": "Number 4 of 6. One cell's values scatter about the glass's.", "atoms_in_the_cell": {"Al": 14, "La": 8, "O": 63, "Si": 15}, "structure": {"method": "A learned potential's quench, last relaxed in r²SCAN+rVV10 by our DFT code.", "cubic_cell_side_angstrom": 10.974, "positions_angstrom": {"Al": [[6.98, 5.83, 8.76], [10.0, 5.07, 10.43], [0.37, 7.44, 0.64], [4.6, 6.55, 9.82], [7.95, 7.53, 2.51], [2.38, 5.01, 0.29], [3.85, 9.22, 9.1], [7.59, 6.94, 0.09], [5.3, 8.63, 3.63], [6.28, 1.82, 1.18], [2.67, 2.89, 3.0], [1.0, 3.85, 8.76], [0.7, 9.22, 3.33], [3.36, 8.11, 1.14]], "La": [[1.96, 1.41, 10.9], [7.73, 5.25, 5.53], [1.86, 0.38, 7.26], [9.67, 10.21, 0.5], [5.01, 5.32, 2.37], [8.94, 8.69, 7.43], [10.7, 4.56, 2.67], [5.78, 0.6, 5.36]], "O": [[2.54, 6.7, 5.97], [0.5, 6.26, 4.33], [10.46, 8.76, 4.57], [4.73, 10.38, 3.49], [5.68, 5.18, 4.63], [2.31, 0.61, 5.06], [6.02, 2.87, 5.74], [8.75, 0.39, 7.05], [7.87, 1.44, 0.47], [5.5, 3.32, 0.65], [8.38, 8.29, 0.92], [6.41, 0.43, 8.19], [6.74, 6.93, 7.23], [2.04, 3.87, 1.66], [7.12, 6.2, 1.63], [8.51, 10.32, 9.38], [5.56, 4.86, 9.36], [10.12, 4.06, 8.82], [3.06, 9.86, 1.41], [1.31, 2.12, 8.7], [4.06, 5.64, 0.27], [8.53, 6.02, 9.84], [3.95, 4.46, 6.48], [4.56, 7.7, 2.34], [6.32, 7.12, 9.88], [0.85, 10.44, 10.21], [3.1, 1.34, 2.24], [4.22, 1.01, 7.04], [3.88, 0.03, 9.38], [8.66, 3.87, 3.91], [10.93, 9.7, 7.82], [5.18, 2.32, 9.29], [2.9, 5.66, 3.52], [8.32, 1.32, 4.71], [1.59, 4.8, 7.49], [5.24, 0.45, 1.11], [10.32, 6.08, 0.93], [5.04, 8.13, 5.3], [9.3, 3.83, 0.55], [4.0, 8.16, 10.45], [9.51, 6.81, 6.12], [10.55, 1.51, 0.23], [3.6, 6.34, 8.38], [8.35, 2.11, 8.92], [6.73, 2.17, 2.87], [10.97, 8.05, 9.95], [9.09, 6.64, 3.57], [7.73, 4.51, 7.81], [4.97, 8.88, 7.86], [2.08, 8.26, 3.81], [9.3, 2.92, 6.58], [10.84, 1.05, 5.56], [7.01, 8.58, 3.45], [2.01, 6.9, 0.87], [0.88, 4.79, 10.28], [2.24, 9.07, 8.47], [1.08, 2.58, 3.75], [0.08, 8.74, 1.75], [3.17, 3.59, 10.21], [4.05, 3.22, 4.01], [7.04, 9.41, 6.37], [9.4, 2.04, 2.41], [0.52, 10.96, 3.17]], "Si": [[5.87, 8.29, 6.67], [2.15, 6.75, 4.4], [7.98, 0.58, 8.53], [4.81, 3.65, 10.16], [0.78, 9.22, 9.14], [10.15, 7.2, 4.69], [9.34, 1.42, 5.96], [4.04, 10.96, 2.09], [2.93, 5.6, 7.11], [8.2, 2.4, 3.46], [4.9, 0.97, 8.51], [0.98, 1.04, 4.28], [9.25, 2.25, 0.77], [8.86, 3.4, 8.09], [4.85, 3.9, 5.27]]}}, "density": {"method": "The volume that VASP's r²SCAN+rVV10 gave after the learned potential's quench.", "known_error": "It was 4% from the measured density (root mean square) in 45 oxide glasses and dense films.", "g_per_cm3": 3.67}, "thermal_conductivity": {"method": "Calculated by the harmonic theory of Allen and Feldman, in r²SCAN+rVV10 without spin, by our plane-wave PAW DFT code. That relaxed the cell's atoms again at its volume, to 0.003 eV/Å, and found its force constants by perturbation theory, at 500 eV and Γ. They were interpolated to 4×4×4 wavevectors, with the long-ranged forces of the Born charges. A mode's diffusivity sums its couplings to the others by the heat flux, and we gave that sum's delta function a Gaussian's standard deviation of 1.4 meV, which is four spacings of the lower half of the modes. The modes have Bose–Einstein statistics, and the structure is frozen at every temperature. Anharmonicity, the long free paths of sound waves, any electrons' heat and a film's interfaces are left out.", "known_error": "It usually reads low, and it failed its check on films. For about 55 bulk oxide glasses at room temperature, it gave a median 0.8 of the measured value, and 0.65 to 1.1 for eight in ten. About a quarter of those were measured as diffusivities, which we multiplied by our own heat capacities. For 19 oxide and nitride films the median was 0.8 too, but that range was 0.5 to 1.6, and it predicted the changes between one laboratory's films no better than assuming none. In–Zn and In–Ga–Zn oxides read 0.45 to 0.75, and no oxide of Hf or Zr could be checked. Other temperatures are nearly unchecked, and the cold values can be much lower still, as Si₃N₄'s was at 100 K.", "at_300_k_w_per_m_k": 0.853, "along_x_y_and_z_at_300_k_w_per_m_k": [0.883, 0.81, 0.867], "by_temperature_w_per_m_k": {"100 K": 0.399, "150 K": 0.57, "200 K": 0.695, "250 K": 0.786, "300 K": 0.853, "400 K": 0.941, "500 K": 0.994, "600 K": 1.03}}, "dielectric_response": {"method": "Perturbation theory in r²SCAN+rVV10 by our DFT code, on a shifted 2×2×2 mesh, with the ions' part from the harmonic modes at Γ. One soft mode can dominate that part in a cell.", "known_error": "These weren't themselves checked against measurements. In 356 oxide cells both constants were a median 2% above those of a method in VASP, whose static constant erred by about 25% against measured oxides. That one was 1.6 to 1.8 times too high for five of nine films with much La or Zr, and only 0.4 to 0.6 of the four highest measured constants, those of Nb₂O₅, SrTa₂O₆, LaLuO₃ and a bismuth borate.", "electronic_dielectric_constant": 2.87, "static_dielectric_constant": 10.5, "mean_born_charges_e": {"Al": 2.75, "La": 3.99, "O": -1.88, "Si": 3.2}}, "run_times": ["r²SCAN+rVV10 relaxation, perturbation theory with a field and Allen–Feldman sums in our DFT code (100 atoms): 448 s on 16 vCPUs (AMD EPYC)."]}